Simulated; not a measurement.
{"material": "amorphous Ge₄₄Se₃₆S₂₀", "family": "infrared chalcogenide glasses", "design": {"base": "Ge", "second": "S", "second_percent": 20, "third": "Se", "third_percent": 36, "fourth": null, "fourth_percent": 0}, "nominal_atomic_percent": {"Ge": 44.0, "S": 20.0, "Se": 36.0}, "method": "One cell of this glass, which learned potentials quenched from the melt and DFT then relaxed. One cell's values scatter about the glass's. The melts were cooled under a load, which was chosen to bring six trial glasses near their measured densities. So fast a quench leaves more disorder than a real glass has, and the composition may really crystallise or unmix. VASP then calculated the cells in r²SCAN+rVV10 at one k-point, without spin. A cell counts as relaxed if no force is over 0.15 eV/Å. A learned potential proposes how the ions follow a strain or a field, and directions in which it slides are pinned. That can leave one cell's modulus a fifth too high. The moduli are Voigt's averages, an upper bound. Neighbours are counted within 0.4 Å of the sum of their covalent radii but not across four-membered rings, and their means are over the atoms. The mean bond length averages each kind of bond's median. The formation energy is from the elements' crystals and molecules, whose runs had their own cutoff and k-meshes, with no correction. The electrons' responses are plain r²SCAN's. The spectrum is of independent electrons on a finer mesh, with the empty bands raised by HSE06's shift. Tauc's line is fitted where α is 100,000 to 400,000 per cm. The index is at 1550 nm, from that spectrum alone. The index leaves out the defects' absorption, below the Tauc gap or under 0.25 eV in r²SCAN. A nearly gapless cell's index can be a fifth from the others'.", "check_against_measurements": {"summary": "Against measurements on chalcogenide films and glasses, this method's mean error, and its root-mean-square error in a change, were: density 3% low and 4% (32 cases, and 1 with no value); Young's modulus 14% low and 20% (32 cases); index 7% high and 11% (18 cases); dielectric constant κ 4% high and 24% (8 cases, and 2 with no value); Tauc gap 22% low and 29% (27 cases). Over amorphous materials of all sorts, they were 1% high and 2% for 50 bond lengths, and 1% high and 13% for 53 coordination numbers. Between like materials the Tauc gap did no better than predicting no change. There were too few cases to judge dielectric constant κ. No formation energy or thermal conductivity was compared.", "properties": {"density": {"bar": "met", "least_change_taken_as_resolved": "10%"}, "Young's modulus": {"bar": "missed, with an error in a change of 20%, against a bar of 13% and 44% for predicting no change", "least_change_taken_as_resolved": "22%"}, "refractive index": {"bar": "missed, with an error in a change of 11%, against a bar of 3.5% and 22% for predicting no change", "least_change_taken_as_resolved": "13%"}, "mean bond length": {"bar": "missed, with an error in a change of 2.7% among films, against a bar of 2% and 22% for predicting no change", "least_change_taken_as_resolved": "4%"}, "mean coordination number": {"bar": "missed, with an error in a change of 13% (15% among films), against a bar of 10% and 69% for predicting no change", "least_change_taken_as_resolved": "17%"}}, "failed": {"Tauc gap, between like materials": "an error in a change of 29%, against a bar of 9% and 24% for predicting no change"}}, "atoms_in_the_cell": {"Ge": 44, "S": 20, "Se": 36}, "density_g_per_cm3": 4.199, "youngs_modulus_gpa": 26.616, "mean_coordination": 2.84, "mean_bond_length_angstrom": 2.405, "formation_energy_ev_per_atom": -0.162, "static_dielectric_constant": 14.797, "refractive_index": 2.929, "tauc_gap_ev": 1.233, "bulk_modulus_gpa": 17.511, "shear_modulus_gpa": 10.675, "electronic_dielectric_constant": 8.145, "hse06_gap_between_levels_at_gamma_ev": 1.206, "failures": [], "structure_from_the_learned_potential": {"cubic_cell_side_angstrom": 13.874, "positions_angstrom": {"Ge": [[12.189, 11.85, 3.854], [10.629, 6.313, 3.468], [13.122, 7.295, 5.772], [10.346, 12.314, 0.996], [2.706, 13.131, 13.247], [1.609, 7.687, 10.975], [9.759, 1.127, 2.951], [3.298, 11.787, 9.632], [7.007, 2.749, 11.383], [2.843, 9.476, 12.268], [12.891, 10.625, 8.364], [12.052, 7.041, 11.71], [3.921, 11.367, 1.181], [4.911, 10.672, 11.332], [2.024, 3.046, 7.006], [3.643, 13.215, 4.118], [8.373, 3.664, 4.224], [8.897, 3.256, 0.473], [2.721, 7.228, 4.131], [13.384, 2.087, 9.702], [9.377, 7.916, 0.198], [12.887, 12.803, 9.918], [4.474, 7.911, 9.187], [12.61, 8.803, 1.402], [0.074, 8.378, 9.103], [3.458, 7.91, 1.784], [5.388, 2.875, 5.949], [3.713, 13.266, 6.702], [12.343, 3.193, 2.604], [3.249, 4.247, 0.148], [0.173, 10.482, 5.221], [8.118, 6.627, 6.969], [8.69, 11.685, 7.929], [2.695, 4.752, 3.823], [6.271, 9.2, 6.549], [6.496, 10.491, 3.357], [1.141, 13.735, 2.409], [8.47, 5.467, 10.704], [10.343, 1.37, 10.691], [9.431, 11.796, 11.015], [3.655, 1.576, 12.344], [8.037, 10.673, 12.816], [2.311, 9.002, 6.044], [6.45, 9.08, 10.204]], "S": [[5.306, 9.252, 1.639], [3.226, 6.319, 10.119], [10.856, 1.822, 1.103], [0.909, 7.103, 7.304], [6.475, 10.558, 8.319], [12.042, 7.162, 9.506], [8.305, 8.749, 5.889], [1.905, 0.888, 6.802], [10.0, 10.374, 9.415], [12.447, 11.24, 1.581], [2.13, 11.731, 3.023], [1.762, 11.429, 11.589], [11.622, 5.27, 1.799], [8.864, 10.452, 1.0], [1.103, 3.998, 5.192], [8.261, 1.582, 12.847], [2.834, 1.148, 2.999], [7.605, 8.499, 12.543], [3.003, 9.567, 8.57], [7.534, 3.535, 6.262]], "Se": [[0.452, 3.923, 8.576], [2.192, 3.489, 12.048], [4.361, 6.386, 0.142], [4.922, 2.567, 0.305], [5.215, 1.551, 10.48], [12.005, 9.326, 6.276], [11.35, 9.05, 12.862], [0.335, 7.388, 3.648], [1.866, 9.331, 0.601], [8.478, 3.373, 9.545], [13.188, 0.207, 3.849], [9.639, 12.731, 3.493], [11.365, 12.913, 11.936], [0.932, 0.374, 10.447], [0.668, 11.881, 7.117], [10.6, 2.687, 4.597], [5.349, 7.036, 7.06], [5.581, 12.756, 2.65], [0.579, 0.114, 0.146], [11.378, 5.675, 5.692], [5.823, 0.613, 6.285], [1.554, 4.185, 1.789], [4.749, 10.319, 5.179], [8.456, 7.457, 9.38], [6.024, 11.992, 12.961], [4.123, 3.96, 7.625], [7.545, 2.05, 2.632], [0.308, 6.345, 12.502], [4.887, 3.744, 3.785], [8.038, 13.235, 9.799], [11.83, 0.689, 8.477], [12.135, 3.011, 11.421], [10.187, 5.642, 12.407], [6.654, 4.979, 12.174], [8.279, 5.853, 3.396], [10.709, 8.611, 3.066]]}}, "structure_relaxed_by_dft": {"cubic_cell_side_angstrom": 13.824, "positions_angstrom": {"Ge": [[12.267, 11.994, 3.608], [10.599, 6.359, 3.444], [13.105, 7.436, 5.635], [10.362, 12.394, 0.563], [2.698, 13.272, 13.386], [1.34, 7.879, 11.025], [10.022, 1.018, 3.131], [3.282, 11.931, 9.805], [7.116, 2.367, 11.338], [2.727, 9.601, 12.293], [12.496, 10.584, 8.273], [11.832, 6.824, 11.599], [3.904, 11.503, 1.137], [4.911, 10.572, 11.184], [2.064, 3.151, 7.107], [3.578, 13.267, 4.129], [8.486, 3.565, 4.329], [8.839, 3.063, 0.563], [2.71, 7.348, 4.026], [13.501, 2.23, 9.839], [9.151, 7.882, 0.196], [13.561, 12.845, 9.448], [4.247, 8.244, 9.422], [12.503, 8.818, 1.216], [13.623, 8.413, 9.086], [3.764, 7.912, 1.816], [5.429, 2.847, 6.046], [3.515, 13.229, 6.745], [12.345, 3.35, 2.566], [3.502, 4.212, 0.286], [0.014, 10.538, 5.052], [7.074, 6.256, 6.452], [8.697, 11.315, 7.783], [2.804, 4.887, 3.876], [5.932, 9.319, 6.505], [6.52, 10.6, 3.324], [1.167, 0.186, 2.42], [8.443, 5.042, 10.253], [10.55, 1.072, 10.883], [9.294, 11.47, 10.931], [3.802, 1.524, 12.396], [7.82, 10.541, 12.731], [2.521, 8.954, 6.056], [6.635, 9.047, 9.986]], "S": [[5.695, 9.067, 1.723], [3.032, 6.56, 10.288], [10.926, 1.764, 1.193], [0.802, 7.251, 7.28], [6.278, 10.77, 8.158], [11.866, 6.973, 9.397], [7.825, 8.474, 5.806], [1.812, 1.021, 6.684], [9.673, 9.873, 9.439], [12.372, 11.324, 1.371], [1.972, 11.93, 2.887], [1.75, 11.691, 11.839], [11.386, 5.283, 1.666], [8.926, 10.462, 0.85], [1.225, 4.22, 5.307], [8.296, 1.299, 12.949], [2.841, 1.391, 3.17], [7.376, 8.374, 12.506], [2.703, 9.872, 8.855], [7.665, 3.301, 6.374]], "Se": [[0.439, 4.094, 8.609], [2.537, 3.546, 12.042], [4.825, 6.178, 0.508], [5.056, 2.408, 0.455], [5.304, 1.089, 10.558], [11.787, 9.42, 6.111], [11.143, 8.867, 12.7], [0.32, 7.348, 3.476], [1.957, 9.043, 0.7], [8.66, 2.769, 9.516], [13.1, 0.428, 3.835], [9.908, 12.653, 3.958], [11.277, 12.327, 11.987], [1.401, 0.695, 10.21], [0.572, 11.818, 7.071], [10.746, 2.75, 4.684], [4.487, 7.435, 7.066], [5.497, 12.874, 2.568], [0.621, 0.527, 0.175], [11.426, 5.75, 5.613], [5.709, 0.552, 6.281], [1.698, 4.287, 1.812], [4.602, 10.474, 4.968], [8.449, 6.641, 8.535], [5.912, 11.952, 12.905], [4.229, 3.887, 7.813], [7.734, 1.845, 2.807], [0.152, 6.316, 12.476], [5.043, 3.966, 3.96], [8.305, 13.09, 9.541], [11.958, 0.787, 8.625], [12.246, 2.807, 11.706], [9.901, 5.5, 12.163], [6.591, 4.656, 11.737], [8.249, 5.789, 3.573], [10.618, 8.641, 2.965]]}}, "run_times": ["melt and quench on a learned NEP in LAMMPS, and an anneal on PET-MAD-S 1.6, 6 runs (100 atoms): 1,146 to 1,172 s each on 4 vCPUs (AMD EPYC).", "r²SCAN+rVV10 relaxation in VASP, 6 runs (100 atoms): 432 to 1,679 s each on 16 vCPUs (AMD EPYC, Intel Xeon).", "r²SCAN response to a field in VASP, 4 runs (100 atoms): 1,576 to 3,442 s each on 16 vCPUs (AMD EPYC).", "r²SCAN+rVV10 force constants in VASP, 4 runs (100 atoms): 502 to 668 s each on 16 vCPUs (AMD EPYC, Intel Xeon).", "r²SCAN+rVV10 elastic constants in VASP, 6 runs (100 atoms): 897 to 1,241 s each on 16 vCPUs (AMD EPYC).", "HSE06 levels in VASP, 4 runs (100 atoms): 151 to 250 s each on 16 vCPUs (AMD EPYC, Intel Xeon).", "r²SCAN optical spectrum in VASP, 4 runs (100 atoms): 478 to 1,024 s each on 16 vCPUs (AMD EPYC)."]}